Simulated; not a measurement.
{"formula": "Na2TlCrF8", "space_group": "Cmmm", "property": "effective masses", "method": {"name": "r²SCAN+U without spin–orbit coupling or phonons, as the bare bands' conductivity masses, averaged over each edge's carriers at 300 K", "program": "The DFT code and BoltzTraP2 26.3.1"}, "notes": ["A carrier's mass is the harmonic mean over directions.", "The distance to the next band is the least at one k-point, among the states within 0.1 eV of the edge.", "The moments are held in their order, which a real crystal may have lost at 300 K. Another order, even of nearly the same energy, can halve or double a heavy mass.", "Values are capped at 50 mₑ. A heavier mass is only rough, and the interpolation's noise can make it far too light.", "These masses can depend strongly on the U, and with the same U two codes differed by a quarter in one of our tests. Real carriers in such a crystal may hop as small polarons, which are left out.", "The remaining notes are on the crystal's structure and ground state.", "In our tests on five chlorides and bromides, the gap in r²SCAN with a U was up to 1.5 eV too narrow. We have tested no fluoride, whose gap may be several eV too narrow.", "r²SCAN+U can choose the wrong magnetic order, or give one to a crystal that really has none."], "caution": "Some of these results are doubtful; see the notes after them.", "structure": {"cell": {"a": 6.944, "b": 7.16, "c": 6.649}, "sites": [["Na", "4k", 0, 0, 0.2678], ["Tl", "2b", 0.5, 0, 0], ["Cr", "2c", 0.5, 0, 0.5], ["F", "4g", 0.202, 0, 0], ["F", "4h", 0.2297, 0, 0.5], ["F", "8n", 0, 0.3203, 0.2801]], "relaxed_in": "r²SCAN+U (U = 1 eV on Cr)", "starting_structure": "a calculated one from the Alexandria database"}, "values": {"electron_mass_mₑ": 1.1, "electron_masses_by_direction_mₑ": {"along a": 0.79, "along c": 1.2, "along b": 1.5}, "electron_density_of_states_mass_mₑ": 1.1, "effective_density_of_conduction_states_at_300_K_per_cm3": 2.8e+19, "distance_to_the_next_conduction_band_of_its_spin_eV": 0.16, "hole_mass_mₑ": 42, "hole_masses_by_direction_mₑ": {"along a": 23, "along b": 36, "along c": "over 50"}, "hole_density_of_states_mass_mₑ": 15, "effective_density_of_valence_states_at_300_K_per_cm3": 1.4e+21, "distance_to_the_next_valence_band_of_its_spin_eV": 0.0}, "ground_state": {"method": "r²SCAN+U", "program": "dft", "energy_above_hull_meV_per_atom": 24, "magnetic_order": "antiferromagnetic", "kind_of_order_is_decided_in_this_method": false}, "notes_on_the_results": {"notes": ["Holes: 22.9 mₑ along a, 36.3 along b and over 100000 along c, with a harmonic mean of 42.1. Their density-of-states mass, with all bands and valleys, is 14.7 mₑ. At the edge's own wavevector, the next band of its spin lies 0.18 eV lower. Among the states within 0.1 eV of the edge, that vertical distance falls to zero.", "The gap of these bands, 1.80 eV, is well under HSE06's, 3.29, but HSE06 can overstate the gaps of such compounds, so either may be the nearer.", "The magnetic cell is twice as large as the crystal's primitive cell. That folds the bands, so the next band can be the same one, brought from another wavevector.", "The remaining notes are on the crystal's structure and ground state.", "The magnetic order is undecided, since the lowest states are too close to rank with confidence.", "The gap depends on the order: in r²SCAN+U and on the same k-points, another state, with a net moment of 3.0 μB per formula unit, has a gap that is 0.08 eV narrower."], "on_the_method": {"known_error": "We have no test on magnets or on bands as narrow as its holes', whose masses depend strongly on the functional and the U, and whose real carriers often hop as small polarons."}}, "run_times": {"this_property": ["r²SCAN+U single point with band energies, 6 runs (24 atoms, 128 k-points, spin-polarised): from 15 s (bands at 1 k-point) to 95 s (bands at 320 k-points) on 16 vCPUs (AMD EPYC), summing to 4.0 min.", "BoltzTraP2, band interpolation and Boltzmann transport (24 atoms, 8 bands, 184 irreducible k-points): 3 s on 4 vCPUs (AMD EPYC).", "Together these used 64 vCPU-minutes."]}}